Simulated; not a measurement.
{"formula": "Fe2O3", "space_group": "Ia-3", "property": "lattice thermal conductivity", "of": {"temperature_K": 300}, "method": {"name": "the phonons' Boltzmann equation with three-phonon, four-phonon and isotope scattering but none by spins, and wave-like tunnelling between branches, on forces from r²SCAN+U", "program": "The DFT code, phono3py 4.13 and FourPhonon 1.3, with our own scripts for the force constants", "known_error": "In our test of r²SCAN near 300 K on 44 crystals that are bonded in three dimensions, it lay typically 13% above single crystals' measured values and 50% above polycrystals', and one in ten was off by a factor of 2. None of those was a metal or a magnet, or held hydrogen."}, "notes": ["The conductivity is a mean over directions, for the perfect lattice as it is at 0 K, whether or not that survives to this temperature.", "The force constants were fitted to the forces in 18 randomly displaced supercells, with Born charges found by perturbation theory with PBEsol+U, on the crystal as relaxed in that, with a U of 3.5 eV on Fe.", "The strongest bonds set the cubic forces' share, which says little of a loosely held atom.", "The carriers' medians are weighted by the heat that each mode carries, and that of the free path needn't be the product of the other two. These medians follow whichever modes still carry the heat, so more scattering can raise them.", "Branches are counted from the lowest at each wavevector.", "The phonons' mesh has 125 wavevectors, and a listed mode's share of the heat is that of all its equivalent wavevectors together. The modes nearest Γ also stand for the longer waves that the mesh misses, so their shares, and those of the lowest frequencies, depend on the mesh.", "Tunnelling between branches is in the conductivity, and is left out of the shares of the heat and of the medians.", "The grains' walls are taken to scatter every phonon.", "An element's sites are numbered in the order in which the structure lists them.", "The heat capacity and the diffusivity too are the vibrations' alone.", "Wavevectors q are in the reciprocal axes of the conventional cell.", "The remaining notes are on the crystal's structure and ground state.", "A real form can lie above another if it is made at high pressure or temperature. DFT can also misrank two forms, as r²SCAN puts rutile above anatase, and hcp Co above bcc.", "In our tests on oxides, the gap in r²SCAN with a U missed measured ones by 0.5 eV on average, and was about as often too wide as too narrow.", "r²SCAN+U can choose the wrong magnetic order, or give one to a crystal that really has none."], "caution": "The crystal's structure or ground state is in some doubt; see the notes after the results.", "values": {"conductivity_W_per_m_K": 10, "isotopically_pure_conductivity_W_per_m_K": 10, "conductivity_in_100_nm_grains_W_per_m_K": 6.2, "frequency_below_which_heat_is_carried_in_100_nm_grains_cm-1": {"50%": 88, "90%": 221}, "percent_of_heat_by_the_lowest_three_branches_in_100_nm_grains": 61, "lattice_thermal_diffusivity_mm2_per_s": 3.4, "isochoric_heat_capacity_MJ_per_m3_K": 3.06, "heat_carriers": {"median_free_path_nm": 76, "median_speed_km_per_s": 3.9, "median_lifetime_ps": 13, "percent_of_heat_capacity_that_carries_half_the_heat": 0.36}, "frequency_below_which_heat_is_carried_cm-1": {"50%": 72, "90%": 168}, "percent_of_heat_by_frequency_cm-1": {"0 to 50": 31, "50 to 75": 14, "75 to 100": 24, "100 to 125": 10, "125 to 150": 9, "150 to 175": 3, "175 to 200": 2, "200 to 225": 2, "over 225": 5}, "percent_of_heat_by_branch": {"1": 36, "2": 19, "3": 22, "4": 2, "5": 5, "6": 1, "7 to 120": 15}, "modes_that_carry_the_most_heat": [{"branch": 1, "at": "q = (1/5, 1/5, 0)", "equivalent_wavevectors": 12, "frequency_cm-1": 40, "speed_km_per_s": 4.0, "lifetime_ps": 79, "percent_of_heat": 23.7}, {"branch": 3, "at": "q = (1/5, 1/5, 0)", "equivalent_wavevectors": 12, "frequency_cm-1": 78, "speed_km_per_s": 7.5, "lifetime_ps": 13, "percent_of_heat": 14.3}, {"branch": 2, "at": "q = (1/5, 1/5, 0)", "equivalent_wavevectors": 12, "frequency_cm-1": 41, "speed_km_per_s": 4.0, "lifetime_ps": 23, "percent_of_heat": 7.2}, {"branch": 2, "at": "q = (2/5, 1/5, 1/5)", "equivalent_wavevectors": 24, "frequency_cm-1": 69, "speed_km_per_s": 3.8, "lifetime_ps": 16, "percent_of_heat": 6.7}, {"branch": 3, "at": "q = (2/5, 0, 0)", "equivalent_wavevectors": 6, "frequency_cm-1": 110, "speed_km_per_s": 7.4, "lifetime_ps": 12, "percent_of_heat": 5.1}, {"branch": 5, "at": "q = (2/5, 1/5, 1/5)", "equivalent_wavevectors": 24, "frequency_cm-1": 131, "speed_km_per_s": 6.4, "lifetime_ps": 4.1, "percent_of_heat": 4.7}, {"branch": 1, "at": "q = (2/5, 1/5, 1/5)", "equivalent_wavevectors": 24, "frequency_cm-1": 68, "speed_km_per_s": 3.5, "lifetime_ps": 12, "percent_of_heat": 4.1}, {"branch": 1, "at": "q = (2/5, 2/5, 0)", "equivalent_wavevectors": 12, "frequency_cm-1": 78, "speed_km_per_s": 3.6, "lifetime_ps": 21, "percent_of_heat": 3.5}], "heat_capacity_weighted_anharmonic_linewidth_percent_of_frequency": 2.2, "cubic_forces_at_classical_thermal_displacements_percent_of_harmonic": 15, "four_phonon_percent_of_heat_carrying_phonons_scattering": 3, "tunnelling_percent_of_conductivity": 13}, "measured": ["Measured on Fe2O3 (hematite, R-3c): thermal conductivity 15 W/(m K) (296 K).", "Measured on Fe2O3 (R-3c): thermal conductivity 15 W/(m K) (298 K)."], "structure": {"cell": {"a": 9.422}, "sites": [["Fe", "8a", 0, 0, 0], ["Fe", "24d", 0.284, 0, 0.25], ["O", "48e", 0.0944, 0.1424, 0.6314]], "relaxed_in": "r²SCAN+U (U = 2.5 eV on Fe)", "starting_structure": "a calculated one from the Materials Project"}, "ground_state": {"method": "r²SCAN+U", "program": "dft", "energy_above_hull_meV_per_atom": 39, "magnetic_order": "antiferromagnetic"}, "notes_on_the_results": {"notes": ["The forces are those of the antiferromagnetic state that was calculated, at 0 K. Its spins then have less symmetry than the crystal, so the fit averages the force constants over their domains, and misses the harmonic forces by 0.5%. Heat that the spins carry is left out, and so is their scattering of phonons. That scattering would lower the lattice's part, above all where the spins are disordered. In our test at 300 K, MnF₂, MnO and MnTe, and NiO and Fe₂O₃ with a U, came out at 0.7 to 1.4 times their measured conductivities, but Cr₂O₃ at 3.4 times.", "The conductivity would be 3% higher without four-phonon scattering, and 1% higher in the relaxation-time approximation.", "Our own correction for the longest sound waves, which phono3py's mesh samples poorly, gives 20% of the conductivity.", "Tunnelling isn't calculated again for the mean values without four-phonon scattering, with one isotope of each element and in grains, but is held at 1.3 W/(m K).", "By the fitted force constants, the lowest optical mode at Γ is 146 cm⁻¹, with 94% of its kinetic energy on Fe (67% on Fe1 and 27% on Fe2); and the lowest mode of the waves that double the cell, at N, is 95 cm⁻¹, moving the atoms mostly across the wavevector, with 76% of its kinetic energy on Fe (55% on Fe2 and 21% on Fe1) and 24% on O.", "A separate calculation of its harmonic spectrum, by frozen waves, found no imaginary mode at its own wavevectors.", "The remaining notes are on the crystal's structure and ground state.", "The crystal lies 39 meV per atom above another structure of this formula, a measured one (COD 2101167) in space group R-3c.", "In its magnetic order, a distortion strains the crystal by up to 0.6% and shifts atoms by up to 0.04 Å, which is averaged out in the structure that is given."]}, "run_times": {"this_property": ["Drawing of randomly displaced supercells: 7 s on 4 vCPUs (Intel Xeon).", "r²SCAN+U single point, 22 runs (spin-polarised): from 81 s (240 atoms, 2 k-points) to 6.5 min (400 atoms, 2 k-points) on 16 vCPUs (AMD EPYC), summing to 77 min.", "PBEsol+U single point, 2 runs (80 atoms, spin-polarised): 40 s (3×3×3 k-mesh) and 85 s (54 k-points) on 16 vCPUs (AMD EPYC).", "PBEsol+U relaxation (80 atoms, 3×3×3 k-mesh, spin-polarised, 6 steps): 95 s on 16 vCPUs (AMD EPYC).", "PBEsol+U single point with band energies, 2 runs (80 atoms, 54 k-points, spin-polarised): 3.0 min (bands at 33 k-points) and 3.9 min (bands at 49 k-points) on 16 vCPUs (AMD EPYC).", "PBEsol+U DFPT permittivity and Born charges with their ground state (80 atoms, 3×3×3 k-mesh, 4×4×4 k-mesh for the field's response in a reduced basis, spin-polarised): 47 min on 32 vCPUs (Intel Xeon).", "phono3py and FourPhonon, phonon Boltzmann transport with three-phonon scattering and randomly sampled four-phonon processes, after a fit of force constants to given forces (40 atoms, 125 three-phonon q-points): 3.2 min on 16 vCPUs (Intel Xeon).", "Together these used 49 vCPU-hours."]}}